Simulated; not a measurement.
{"formula": "Ba2CrO5", "space_group": "I4mm", "property": "Bader charges", "method": {"name": "r²SCAN, with Bader's analysis of the density", "program": "our DFT code", "known_error": "In our tests on over 100 crystals, our DFT code's and VASP's mean charges of an element differed by 0.01 e in the median, and by about 0.3 e at most, in perchlorates, where our DFT code's match a calculation with all the electrons."}, "notes": ["Sites are numbered by element in the order of the structure's list, and are given only where an element's atoms differ by 0.05 e or more.", "A Bader charge is not an oxidation state: in a salt it's usually smaller, and in an alloy it also counts how the atoms share the space.", "Our own script averages the atoms' charges, and gives any maximum of the density on a bond between two like atoms of a non-metal or metalloid to those atoms.", "The remaining notes are on the crystal's structure and ground state.", "The gap in r²SCAN is typically 20 to 30% too narrow, by our tests."], "caution": "The crystal's structure or ground state is in some doubt; see the notes after the results.", "values": {"mean_charges_e": {"Ba": 1.62, "Cr": 2.17, "O": -1.08}, "charges_of_unlike_sites_e": {"O1": -0.9, "O2": -1.13}, "mean_basin_volumes_Å3": {"Ba": 24.0, "Cr": 6.7, "O": 15.1}}, "structure": {"cell": {"a": 5.968, "c": 7.472}, "sites": [["Ba", "4b", 0, 0.5, 0], ["Cr", "2a", 0, 0, 0.2236], ["O", "2a", 0, 0, 0.0059], ["O", "8c", 0.2043, 0.2043, 0.2823]], "relaxed_in": "r²SCAN", "starting_structure": "a calculated one from the Alexandria database"}, "ground_state": {"method": "r²SCAN", "program": "our DFT code", "energy_above_hull_meV_per_atom": 96, "magnetic_order": "none"}, "notes_on_the_results": {"notes": ["The basins leave out 2% of the cell, where the density is under 0.001 electrons per bohr³.", "The remaining notes are on the crystal's structure and ground state.", "Another structure of this formula, one from OQMD in space group C2/m, lies 88 meV per atom below the crystal."]}, "run_times": {"this_property": ["Our DFT code, r²SCAN single point with Bader charges (8 atoms, 7×7×7 k-mesh): 16 s on 4 vCPUs (AMD EPYC)."]}}